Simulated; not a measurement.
{"series": "elimination from an adsorbed fragment, as the crystal changes (reaction: SiH₂CH₃* → SiH* + CH₄(g); face: (001)-2×1; cover of the other sites: H; site: the two atoms of one dimer)", "what_changes": "the crystal", "about": "These values are gathered from the members' own records, and the series may have further members that aren't given here. A pair of members is compared in the methods that have both. The methods disagree on it if two put it in opposite orders, each by more than any stated margin, and it's otherwise too close to tell if one is within that margin. Signs are counted likewise. A percentage is null where the mean size is within the margin. Agreement between methods doesn't show that they're right.", "quantities": [{"quantity": "the barrier from the lowest earlier minimum on the surface to the saddle, in eV", "methods_and_checks": ["Plane-wave PAW DFT on slabs in the DFT code, with no zero-point terms. A learned potential proposed the structures, r²SCAN+rVV10 converged them, and any other method is a single point on those. This sort of step hasn't been checked against measurements. Where 17 of our saddles' energies from the gas were set against experiments, mostly for small molecules on silicon and metals, r²SCAN+rVV10 was off by 0.38 eV on average (70% of their mean size), and too low in 16. On the same structures the error was 0.30 eV (55%) in rev-vdW-DF2, 0.28 eV (51%) in RPBE. RPBE has no dispersion term, so can put a state that dispersion binds, as it does a large adsorbed molecule, far too high. The methods' agreement is therefore also counted without it. A value “on a cluster” is a hybrid's on the slab, corrected to the named method on a cluster that is cut from it, and so isn't independent of that hybrid's."], "members": [{"member": "Ge, at the two atoms of one dimer (Ge–SiH₂CH₃ and Ge–H)", "r²SCAN+rVV10": 2.76, "CCSD(T) on a cluster": 2.91, "HSE06-D3(BJ)": 2.84, "rev-vdW-DF2": 2.61, "RPBE": 2.79, "ωB97M-V": 2.94}, {"member": "Si, at the two atoms of one dimer (Si–SiH₂CH₃ and Si–H)", "r²SCAN+rVV10": 2.74, "CCSD(T) on a cluster": 2.89, "HSE06-D3(BJ)": 2.8, "rev-vdW-DF2": 2.58, "RPBE": 2.67, "ωB97M-V": 2.91}], "agreement": {"margin": 0.03, "all methods but CCSD(T) on a cluster and RPBE": {"on_each_member's_sign": {"agree": 2, "disagree": 0}, "on_each_pair's_order": {"agree": 0, "disagree": 0, "too_close_to_tell": 1}}, "all methods": {"on_each_member's_sign": {"agree": 2, "disagree": 0}, "on_each_pair's_order": {"agree": 0, "disagree": 0, "too_close_to_tell": 1}}, "HSE06-D3(BJ) against r²SCAN+rVV10": {"on_each_member's_sign": {"agree": 2, "disagree": 0}, "on_each_pair's_order": {"agree": 0, "disagree": 0, "too_close_to_tell": 1}, "mean_difference": 0.07, "mean_absolute_difference_as_percent_of_the_mean_size": 2.5, "mean_absolute_difference_in_changes_between_members_as_percent_of_their_mean_size": null}, "rev-vdW-DF2 against r²SCAN+rVV10": {"on_each_member's_sign": {"agree": 2, "disagree": 0}, "on_each_pair's_order": {"agree": 0, "disagree": 0, "too_close_to_tell": 1}, "mean_difference": -0.155, "mean_absolute_difference_as_percent_of_the_mean_size": 5.6, "mean_absolute_difference_in_changes_between_members_as_percent_of_their_mean_size": null}, "ωB97M-V against r²SCAN+rVV10": {"on_each_member's_sign": {"agree": 2, "disagree": 0}, "on_each_pair's_order": {"agree": 0, "disagree": 0, "too_close_to_tell": 1}, "mean_difference": 0.175, "mean_absolute_difference_as_percent_of_the_mean_size": 6.4, "mean_absolute_difference_in_changes_between_members_as_percent_of_their_mean_size": null}, "CCSD(T) on a cluster against r²SCAN+rVV10": {"on_each_member's_sign": {"agree": 2, "disagree": 0}, "on_each_pair's_order": {"agree": 0, "disagree": 0, "too_close_to_tell": 1}, "mean_difference": 0.15, "mean_absolute_difference_as_percent_of_the_mean_size": 5.5, "mean_absolute_difference_in_changes_between_members_as_percent_of_their_mean_size": null}, "RPBE against r²SCAN+rVV10": {"on_each_member's_sign": {"agree": 2, "disagree": 0}, "on_each_pair's_order": {"agree": 0, "disagree": 0, "too_close_to_tell": 1}, "mean_difference": -0.02, "mean_absolute_difference_as_percent_of_the_mean_size": 1.8, "mean_absolute_difference_in_changes_between_members_as_percent_of_their_mean_size": null}}}, {"quantity": "the largest rise on the whole way from the reactants to the products, any desorption included, in eV", "methods_and_checks": ["Plane-wave PAW DFT on slabs in the DFT code, with no zero-point terms. A learned potential proposed the structures, r²SCAN+rVV10 converged them, and any other method is a single point on those. This sort of step hasn't been checked against measurements. Where 17 of our saddles' energies from the gas were set against experiments, mostly for small molecules on silicon and metals, r²SCAN+rVV10 was off by 0.38 eV on average (70% of their mean size), and too low in 16. On the same structures the error was 0.30 eV (55%) in rev-vdW-DF2, 0.28 eV (51%) in RPBE. RPBE has no dispersion term, so can put a state that dispersion binds, as it does a large adsorbed molecule, far too high. The methods' agreement is therefore also counted without it. A value “on a cluster” is a hybrid's on the slab, corrected to the named method on a cluster that is cut from it, and so isn't independent of that hybrid's."], "members": [{"member": "Ge, at the two atoms of one dimer (Ge–SiH₂CH₃ and Ge–H)", "r²SCAN+rVV10": 2.76, "CCSD(T) on a cluster": 2.91, "HSE06-D3(BJ)": 2.84, "rev-vdW-DF2": 2.61, "RPBE": 2.79, "ωB97M-V": 2.94}, {"member": "Si, at the two atoms of one dimer (Si–SiH₂CH₃ and Si–H)", "r²SCAN+rVV10": 2.74, "CCSD(T) on a cluster": 2.89, "HSE06-D3(BJ)": 2.8, "rev-vdW-DF2": 2.58, "RPBE": 2.67, "ωB97M-V": 2.91}], "agreement": {"margin": 0.03, "all methods but CCSD(T) on a cluster and RPBE": {"on_each_member's_sign": {"agree": 2, "disagree": 0}, "on_each_pair's_order": {"agree": 0, "disagree": 0, "too_close_to_tell": 1}}, "all methods": {"on_each_member's_sign": {"agree": 2, "disagree": 0}, "on_each_pair's_order": {"agree": 0, "disagree": 0, "too_close_to_tell": 1}}, "HSE06-D3(BJ) against r²SCAN+rVV10": {"on_each_member's_sign": {"agree": 2, "disagree": 0}, "on_each_pair's_order": {"agree": 0, "disagree": 0, "too_close_to_tell": 1}, "mean_difference": 0.07, "mean_absolute_difference_as_percent_of_the_mean_size": 2.5, "mean_absolute_difference_in_changes_between_members_as_percent_of_their_mean_size": null}, "rev-vdW-DF2 against r²SCAN+rVV10": {"on_each_member's_sign": {"agree": 2, "disagree": 0}, "on_each_pair's_order": {"agree": 0, "disagree": 0, "too_close_to_tell": 1}, "mean_difference": -0.155, "mean_absolute_difference_as_percent_of_the_mean_size": 5.6, "mean_absolute_difference_in_changes_between_members_as_percent_of_their_mean_size": null}, "ωB97M-V against r²SCAN+rVV10": {"on_each_member's_sign": {"agree": 2, "disagree": 0}, "on_each_pair's_order": {"agree": 0, "disagree": 0, "too_close_to_tell": 1}, "mean_difference": 0.175, "mean_absolute_difference_as_percent_of_the_mean_size": 6.4, "mean_absolute_difference_in_changes_between_members_as_percent_of_their_mean_size": null}, "CCSD(T) on a cluster against r²SCAN+rVV10": {"on_each_member's_sign": {"agree": 2, "disagree": 0}, "on_each_pair's_order": {"agree": 0, "disagree": 0, "too_close_to_tell": 1}, "mean_difference": 0.15, "mean_absolute_difference_as_percent_of_the_mean_size": 5.5, "mean_absolute_difference_in_changes_between_members_as_percent_of_their_mean_size": null}, "RPBE against r²SCAN+rVV10": {"on_each_member's_sign": {"agree": 2, "disagree": 0}, "on_each_pair's_order": {"agree": 0, "disagree": 0, "too_close_to_tell": 1}, "mean_difference": -0.02, "mean_absolute_difference_as_percent_of_the_mean_size": 1.8, "mean_absolute_difference_in_changes_between_members_as_percent_of_their_mean_size": null}}}, {"quantity": "the reaction energy, in eV", "methods_and_checks": ["Plane-wave PAW DFT on slabs in the DFT code, with no zero-point terms. A learned potential proposed the structures, r²SCAN+rVV10 converged them, and any other method is a single point on those. This sort of step hasn't been checked against measurements. Where 17 of our saddles' energies from the gas were set against experiments, mostly for small molecules on silicon and metals, r²SCAN+rVV10 was off by 0.38 eV on average (70% of their mean size), and too low in 16. On the same structures the error was 0.30 eV (55%) in rev-vdW-DF2, 0.28 eV (51%) in RPBE. RPBE has no dispersion term, so can put a state that dispersion binds, as it does a large adsorbed molecule, far too high. The methods' agreement is therefore also counted without it. A value “on a cluster” is a hybrid's on the slab, corrected to the named method on a cluster that is cut from it, and so isn't independent of that hybrid's."], "members": [{"member": "Ge, at the two atoms of one dimer (Ge–SiH₂CH₃ and Ge–H)", "r²SCAN+rVV10": 1.77, "CCSD(T) on a cluster": 1.84, "HSE06-D3(BJ)": 1.76, "rev-vdW-DF2": 1.54, "RPBE": 1.37, "ωB97M-V": 1.84}, {"member": "Si, at the two atoms of one dimer (Si–SiH₂CH₃ and Si–H)", "r²SCAN+rVV10": 1.81, "CCSD(T) on a cluster": 1.88, "HSE06-D3(BJ)": 1.76, "rev-vdW-DF2": 1.64, "RPBE": 1.51, "ωB97M-V": 1.85}], "agreement": {"margin": 0.03, "all methods but CCSD(T) on a cluster and RPBE": {"on_each_member's_sign": {"agree": 2, "disagree": 0}, "on_each_pair's_order": {"agree": 0, "disagree": 0, "too_close_to_tell": 1}}, "all methods": {"on_each_member's_sign": {"agree": 2, "disagree": 0}, "on_each_pair's_order": {"agree": 0, "disagree": 0, "too_close_to_tell": 1}}, "HSE06-D3(BJ) against r²SCAN+rVV10": {"on_each_member's_sign": {"agree": 2, "disagree": 0}, "on_each_pair's_order": {"agree": 0, "disagree": 0, "too_close_to_tell": 1}, "mean_difference": -0.03, "mean_absolute_difference_as_percent_of_the_mean_size": 1.7, "mean_absolute_difference_in_changes_between_members_as_percent_of_their_mean_size": 100.0}, "rev-vdW-DF2 against r²SCAN+rVV10": {"on_each_member's_sign": {"agree": 2, "disagree": 0}, "on_each_pair's_order": {"agree": 1, "disagree": 0}, "mean_difference": -0.2, "mean_absolute_difference_as_percent_of_the_mean_size": 11.2, "mean_absolute_difference_in_changes_between_members_as_percent_of_their_mean_size": 150.0}, "ωB97M-V against r²SCAN+rVV10": {"on_each_member's_sign": {"agree": 2, "disagree": 0}, "on_each_pair's_order": {"agree": 0, "disagree": 0, "too_close_to_tell": 1}, "mean_difference": 0.055, "mean_absolute_difference_as_percent_of_the_mean_size": 3.1, "mean_absolute_difference_in_changes_between_members_as_percent_of_their_mean_size": 75.0}, "CCSD(T) on a cluster against r²SCAN+rVV10": {"on_each_member's_sign": {"agree": 2, "disagree": 0}, "on_each_pair's_order": {"agree": 1, "disagree": 0}, "mean_difference": 0.07, "mean_absolute_difference_as_percent_of_the_mean_size": 3.9, "mean_absolute_difference_in_changes_between_members_as_percent_of_their_mean_size": 0.0}, "RPBE against r²SCAN+rVV10": {"on_each_member's_sign": {"agree": 2, "disagree": 0}, "on_each_pair's_order": {"agree": 1, "disagree": 0}, "mean_difference": -0.35, "mean_absolute_difference_as_percent_of_the_mean_size": 19.6, "mean_absolute_difference_in_changes_between_members_as_percent_of_their_mean_size": 250.0}}}]}